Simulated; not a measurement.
{"formula": "Ti2Co5AlB2", "space_group": "P4/mbm", "property": "plasma frequency and Fermi velocity", "method": {"name": "r²SCAN", "program": "The DFT code and BoltzTraP2 26.3.1", "known_error": "In our tests on 28 metals, its plasma frequencies missed the measured ones by 13% in the median and were mostly too high, most of all in the magnets Fe and FeSn, at 1.7 and 2.6 times the measured."}, "notes": ["BoltzTraP2 interpolated the bands from 270 irreducible k-points. The sums over the Fermi surface are at 300 K, without spin–orbit coupling. The plasma frequency is Drude's, unscreened. All electrons are taken to have one mean free path λ, which isn't calculated. Correlations that make electrons heavier are left out.", "These are the figures of the magnetic order that is given, and can change much with that order.", "The remaining notes are on the crystal's structure and ground state.", "r²SCAN puts the magnetic metals Cr, Fe and Co too low in energy beside many of their compounds, so one that has been made can seem unstable, most of all where that element is among its competing phases.", "r²SCAN can give a metal moments that are too large, or that the real one lacks, and can choose the wrong order."], "structure": {"cell": {"a": 8.481, "c": 2.898}, "sites": [["Ti", "4g", 0.1758, 0.6758, 0], ["Co", "2c", 0, 0.5, 0.5], ["Co", "8j", 0.0699, 0.2203, 0.5], ["Al", "2a", 0, 0, 0], ["B", "4g", 0.3792, 0.8792, 0]], "relaxed_in": "r²SCAN", "starting_structure": "a calculated one from the Alexandria database"}, "values": {"plasma_frequency_eV": 2.88, "rms_fermi_velocity_1e5_m_per_s": 2.87, "resistivity_times_mean_free_path_1e-16_ohm_m2": 19.0, "lowest_plasma_frequency_eV": 1.63, "highest_plasma_frequency_eV": 4.42, "resistivity_times_mean_free_path_along_best_axis_1e-16_ohm_m2": 9.16, "resistivity_times_mean_free_path_along_worst_axis_1e-16_ohm_m2": 41.2, "spin_polarisation_of_current_percent": 63}, "ground_state": {"method": "r²SCAN", "program": "dft", "energy_above_hull_meV_per_atom": 41, "magnetic_order": "ferromagnetic"}, "notes_on_the_results": {"notes": ["The plasma frequency is 1.63 eV in the ab plane and 4.42 along c, with a root mean square of 2.88.", "The resistivity times λ is 41.2 × 10⁻¹⁶ Ω m² in the ab plane and 9.16 along c, with a harmonic mean of 19.0.", "The mean plasma frequency is 2.60 eV for the majority spin and 1.24 eV for the minority spin, which add in squares. In these sums the two spins have 0.35 and 0.05 states per eV and atom, with root-mean-square velocities of 2.78 and 3.36 × 10⁵ m/s. With one relaxation time, the current's spin polarisation is 63%, in favour of the majority spin."]}, "run_times": {"this_property": ["r²SCAN single point with band energies, 5 runs (20 atoms, 432 k-points, spin-polarised): from 17 s (bands at 54 k-points) to 1.9 min (bands at 320 k-points) on 16 vCPUs, summing to 4.3 min.", "BoltzTraP2, band interpolation and Boltzmann transport, 3 runs (20 atoms): from 6 s (22 bands, 54 irreducible k-points) to 11 s (23 bands, 270 irreducible k-points) on 4 vCPUs (AMD EPYC), summing to 25 s.", "Together these used 70 vCPU-minutes."]}}